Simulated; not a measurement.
{"material": "amorphous Ni₆₀B₄₀", "nominal_atomic_percent": {"B": 40.0, "Ni": 60.0}, "how_its_cells_were_made": "The learned potential PET-MAD-S 1.6 cooled 6 melts of about 100 atoms (starting temperature 2200 to 2300 K) at 60 to 64 K/ps, with its pressure corrected to DFT's, to 45% of their starting temperature, and then to 300 K in a few ps. VASP, in r²SCAN at one k-point, without spin, then relaxed each glass's atoms and volume at 0 K. So fast a quench leaves more disorder than a real glass has, and the composition may really crystallise or unmix.", "cell": "Number 4 of 6. One cell's values scatter about the glass's.", "atoms_in_the_cell": {"B": 40, "Ni": 60}, "structure": {"method": "A learned potential's quench, relaxed in r²SCAN by VASP.", "cubic_cell_side_angstrom": 9.552, "positions_angstrom": {"B": [[1.43, 8.51, 2.48], [5.51, 3.36, 2.16], [7.68, 1.56, 6.94], [3.13, 1.93, 4.1], [1.61, 4.89, 2.56], [1.38, 7.22, 6.09], [0.6, 4.58, 6.66], [7.64, 7.55, 6.37], [0.09, 1.49, 4.23], [4.5, 4.97, 4.29], [5.37, 8.15, 1.85], [0.07, 9.15, 9.34], [2.71, 5.85, 3.64], [0.19, 3.52, 0.27], [9.1, 5.32, 3.33], [8.32, 0.78, 0.24], [7.52, 7.96, 4.53], [0.54, 9.28, 3.83], [7.72, 7.01, 0.82], [7.47, 3.34, 6.94], [1.47, 2.36, 4.63], [8.44, 4.62, 6.25], [4.1, 4.08, 5.78], [5.89, 1.2, 4.88], [6.29, 8.04, 7.48], [6.11, 5.47, 3.85], [5.46, 5.44, 8.79], [2.38, 4.44, 6.39], [3.23, 7.83, 8.62], [3.84, 7.76, 0.92], [7.69, 3.77, 0.52], [2.99, 0.59, 6.93], [1.44, 1.48, 7.43], [5.54, 0.38, 2.05], [2.74, 1.29, 0.94], [0.25, 6.42, 8.72], [5.23, 1.69, 8.69], [4.05, 8.12, 4.69], [8.33, 2.26, 3.39], [2.85, 4.21, 9.36]], "Ni": [[8.37, 2.39, 8.64], [6.91, 5.96, 7.47], [7.45, 2.36, 5.14], [6.13, 4.49, 5.69], [7.42, 4.07, 3.07], [1.98, 3.14, 1.29], [2.29, 6.81, 2.0], [0.17, 7.43, 0.81], [4.69, 9.36, 7.66], [4.06, 4.33, 7.72], [9.33, 8.32, 5.49], [2.09, 5.96, 7.73], [5.84, 8.93, 3.78], [6.38, 3.74, 8.54], [6.42, 1.85, 0.73], [0.94, 1.42, 9.44], [6.16, 5.04, 1.14], [6.96, 9.46, 6.02], [4.1, 1.83, 2.3], [8.15, 7.87, 8.54], [2.99, 8.24, 6.47], [5.77, 7.16, 5.47], [2.06, 7.83, 4.27], [8.64, 5.33, 1.4], [2.15, 8.93, 0.59], [6.47, 1.75, 3.05], [4.47, 0.18, 0.44], [8.84, 4.68, 8.41], [4.85, 2.91, 4.29], [2.88, 2.46, 6.16], [6.84, 0.43, 8.38], [1.28, 5.25, 0.45], [5.53, 2.19, 6.75], [3.35, 6.05, 5.54], [0.9, 5.58, 4.83], [1.16, 8.11, 8.04], [4.61, 6.82, 7.59], [7.88, 5.95, 4.78], [9.3, 7.34, 3.18], [3.61, 8.93, 2.64], [9.27, 6.41, 6.83], [3.78, 5.94, 0.14], [1.48, 3.47, 8.11], [4.49, 3.31, 0.37], [0.36, 3.49, 3.36], [3.81, 4.6, 2.29], [5.86, 7.37, 0.03], [2.6, 3.94, 4.3], [9.26, 0.39, 7.46], [6.92, 6.91, 2.67], [4.08, 0.51, 5.15], [9.48, 0.05, 1.77], [1.8, 1.13, 2.87], [4.53, 6.76, 3.28], [1.48, 0.55, 5.54], [8.72, 2.37, 1.5], [7.19, 9.02, 1.31], [3.22, 1.75, 8.55], [8.15, 0.21, 3.8], [9.54, 2.61, 6.36]]}}, "density": {"method": "The volume that VASP's r²SCAN gave after the learned potential's quench.", "known_error": "Against 31 measured amorphous metals it was 3% high on average, and its root-mean-square error in a change was 9%.", "g_per_cm3": 7.53}, "resistivity": {"method": "Calculated by the Kubo–Greenwood formula, in r²SCAN without spin, by our plane-wave PAW DFT code, at 500 eV on a shifted 3×3×3 mesh. The formula's delta function is broadened to a half-width of 0.1 eV at 1/e of its height. The conductivity is averaged over the axes. The structure is VASP's relaxed one, with no thermal motion, so the temperature enters only by the Fermi function. Spin–orbit coupling, localisation beyond the cell, and a real sample's impurities, voids and surfaces are left out.", "known_error": "It narrowly missed our bar on 93 measured amorphous metals with under 40% of Mn, Fe and Co. It was about 10% low on average, and the root-mean-square error of the logarithm was 26% (32% among films), against 53% for one constant. By a split made afterwards, the 71 that are based on transition metals give 21% against 28%, with 83% of clearly different pairs in the right order, where our bar is 85%. All ten that measure over 300 µΩ cm came out at 0.4 to 0.7 of that. Only one of the 93 held nitrogen, and none was a boride or phosphide of an early transition metal.", "cautions": ["Some of these results are doubtful; see the notes after them."], "at_300_k_microohm_cm": 164.0, "at_other_broadenings_microohm_cm": {"0.05 eV": 188.0, "0.2 eV": 158.0, "0.4 eV": 164.0}, "notes_on_the_results": {"cautions": ["In this cell, the program found no broadening at which the conductivity is level at 300 K.", "Among the checked alloys that were calculated at 100 to 200 µΩ cm, one constant did as well as this method (22%), so a small difference from another such alloy may not be real."]}}, "density_of_states": {"method": "Our sums over the same levels, in r²SCAN without spin, by our plane-wave PAW DFT code, each broadened by exp(−x²/s²) with s = 0.15 eV, and counting both spins.", "known_error": "It wasn't checked against measurements. A measured Sommerfeld coefficient is larger than the bare one, by the electrons' coupling to vibrations and spins.", "at_the_fermi_level_per_ev_and_atom": 0.42}, "run_times": ["r²SCAN ground state and Kubo–Greenwood sums in our DFT code (100 atoms): 107 s on 16 vCPUs (AMD EPYC)."]}